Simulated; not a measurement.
{"formula": "Hf4CoGe", "space_group": "P4/mcc", "property": "a calculation that gave no result", "of": {"calculation": "the spins' linear response", "settings": {"transition": "Curie", "functional": "r2SCAN"}}, "method": {"name": "the spins' linear response, for the crystal as relaxed in r²SCAN", "program": "dft"}, "notes": ["The remaining notes are on the crystal's structure and ground state.", "r²SCAN puts the magnetic metals Cr, Fe and Co too low in energy beside many of their compounds, so one that has been made can seem unstable, most of all where that element is among its competing phases."], "caution": "The crystal's structure or ground state is in some doubt; see the notes after the results.", "structure": {"cell": {"a": 6.44, "c": 5.388}, "sites": [["Hf", "8m", 0.1508, 0.3241, 0], ["Co", "2a", 0, 0, 0.25], ["Ge", "2c", 0.5, 0.5, 0.25]], "relaxed_in": "r²SCAN", "starting_structure": "a calculated one from the Alexandria database"}, "ground_state": {"method": "r²SCAN", "program": "dft", "energy_above_hull_meV_per_atom": 69, "magnetic_order": "ferromagnetic", "kind_of_order_is_decided_in_this_method": false}, "notes_on_the_results": {"notes": ["The calculation in r²SCAN gave no ordering temperature. In this calculation the moments die, so there is nothing to couple.", "The remaining notes are on the crystal's structure and ground state.", "The magnetic order is undecided, since the lowest states are too close to rank with confidence. DFT often gives a metal weak moments that the real one lacks, so this one's may not be real."]}, "run_times": {"this_calculation": ["r²SCAN single point (12 atoms, 72 k-points, spin-polarised, light settings): 57 s on 4 vCPUs (Intel Xeon)."]}}